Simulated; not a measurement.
{"formula": "Sr2YNi2GaO7", "space_group": "Ima2", "property": "Bader charges", "method": {"name": "r²SCAN+U (U = 2.4 eV on Ni), with Bader's analysis of the density", "program": "our DFT code", "known_error": "In our tests on over 100 crystals, our DFT code's and VASP's mean charges of an element differed by 0.01 e in the median, and by about 0.3 e at most, in perchlorates, where our DFT code's match a calculation with all the electrons."}, "notes": ["A Bader charge is not an oxidation state: in a salt it's usually smaller, and in an alloy it also counts how the atoms share the space.", "Our own script averages the atoms' charges, and gives any maximum of the density on a bond between two like atoms of a non-metal or metalloid to those atoms.", "The remaining notes are on the crystal's structure and ground state.", "In our tests on oxides of divalent Mn or Ni, the gap in r²SCAN with a U was mostly too narrow, by up to 1.8 eV.", "r²SCAN+U can choose the wrong magnetic order, or give one to a crystal that really has none."], "values": {"mean_charges_e": {"Sr": 1.6, "Y": 2.23, "Ni": 1.22, "Ga": 1.87, "O": -1.39}, "mean_basin_volumes_Å3": {"Sr": 16.1, "Y": 12.3, "Ni": 9.7, "Ga": 9.5, "O": 13.8}}, "structure": {"cell": {"a": 22.083, "b": 5.6, "c": 5.491}, "sites": [["Sr", "8c", 0.1491, 0.0169, 0], ["Y", "4a", 0, 0, -0.0008], ["Ni", "8c", 0.0817, 0.5005, 0.0039], ["Ga", "4b", 0.25, 0.5736, 0.9658], ["O", "4b", 0.25, 0.631, 0.6278], ["O", "8c", 0.0631, 0.2335, 0.2385], ["O", "8c", 0.0682, 0.7666, 0.7716], ["O", "8c", 0.1753, 0.0515, 0.5304]], "relaxed_in": "r²SCAN+U (U = 2.4 eV on Ni)", "starting_structure": "a calculated one from the Materials Project"}, "ground_state": {"method": "r²SCAN+U", "program": "our DFT code", "energy_above_hull_meV_per_atom": 51, "magnetic_order": "antiferromagnetic"}, "run_times": {"this_property": ["Our DFT code, r²SCAN+U single point with Bader charges (52 atoms, 64 k-points, spin-polarised): 3.7 min on 16 vCPUs (AMD EPYC)."]}}